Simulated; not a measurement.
{"formula": "Ag3Rh(PO4)2", "space_group": "C2/m", "property": "Seebeck coefficient against doping and temperature", "of": {"carriers": "electrons"}, "method": {"name": "Boltzmann equation at a constant relaxation time, on r²SCAN's bands with spin–orbit coupling", "program": "The DFT code and BoltzTraP2 26.3.1", "known_error": "In our only tests with gaps over 1 eV in r²SCAN, on three oxides and TiCoSb, whose gaps reach 2.2 eV, it fell short of all 14 measured coefficients, typically by a third."}, "notes": ["BoltzTraP2 interpolated the bands from 294 k-points that symmetry leaves distinct, and misses further points near the edges by about 1 meV.", "Each mass is that of one parabolic band with as many electrons and the same conductivity or Seebeck coefficient.", "The values without an axis are for grains of all orientations side by side. In so low a symmetry the axes are the conductivity's principal ones, which are found anew at each doping and temperature.", "While one sign of carrier conducts, the coefficient depends on how the relaxation time changes with energy, and not on its length. The second set of values has scattering in proportion to the density of states, which in doped crystals missed measurements by more, nearly always falling short, and sometimes had the wrong sign.", "Doping only moves the Fermi level in the static crystal's bands, which is crude at 10²¹ per cm³. Phonon drag and polarons are left out, and whether the crystal can be so doped or so heated isn't calculated.", "The remaining notes are on the crystal's structure and ground state.", "r²SCAN puts Cu's and Ag's filled d levels too high, so such a compound's gap is typically 0.8 to 1.5 eV too narrow, and can close."], "caution": "Some of these results are doubtful; see the notes after them.", "values": {"net_doping_per_cm3": [1e+18, 1e+19, 1e+20, 1e+21], "seebeck_coefficient_microvolt_per_K": {"300 K": [-437, -248, -132, -98], "600 K": [-637, -442, -271, -144], "900 K": [-734, -537, -345, -173]}, "seebeck_coefficient_with_scattering_by_density_of_states_microvolt_per_K": {"300 K": [-366, -178, -21, 24], "600 K": [-494, -297, -114, 5], "900 K": [-584, -386, -194, -39]}, "seebeck_coefficient_by_axis_microvolt_per_K": {"best conducting": {"300 K": [-437, -248, -117, -119], "600 K": [-686, -491, -316, -164], "900 K": [-764, -566, -372, -186]}, "second": {"300 K": [-452, -266, -170, -67], "600 K": [-604, -409, -234, -107], "900 K": [-695, -498, -306, -140]}, "third": {"300 K": [-415, -224, -82, -66], "600 K": [-576, -381, -211, -125], "900 K": [-699, -503, -316, -176]}}, "conductivity_over_relaxation_time_1e18_per_ohm_m_s": {"300 K": [0.045, 0.44, 3.5, 20], "600 K": [0.027, 0.27, 2.4, 17], "900 K": [0.018, 0.18, 1.8, 14]}, "conductivity_over_relaxation_time_by_axis_1e18_per_ohm_m_s": {"best conducting": {"300 K": [0.056, 0.55, 4.4, 35], "600 K": [0.037, 0.37, 3.6, 32], "900 K": [0.031, 0.31, 3.0, 28]}, "second": {"300 K": [0.046, 0.46, 4.2, 18], "600 K": [0.03, 0.29, 2.5, 14], "900 K": [0.017, 0.17, 1.6, 11]}, "third": {"300 K": [0.033, 0.32, 2.0, 5.2], "600 K": [0.014, 0.14, 1.1, 5.0], "900 K": [0.0074, 0.073, 0.68, 4.6]}}, "undoped_seebeck_coefficient_microvolt_per_K": {"900 K": -485}, "undoped_seebeck_coefficient_with_scattering_by_density_of_states_microvolt_per_K": {"900 K": -811}, "undoped_seebeck_coefficient_by_axis_microvolt_per_K": {"best conducting": {"900 K": -502}, "second": {"900 K": -453}, "third": {"900 K": -481}}, "undoped_conductivity_over_relaxation_time_1e18_per_ohm_m_s": {"900 K": 0.00053}, "undoped_conductivity_over_relaxation_time_by_axis_1e18_per_ohm_m_s": {"best conducting": {"900 K": 0.00089}, "second": {"900 K": 0.00044}, "third": {"900 K": 0.00026}}, "undoped_carriers_of_each_sign_per_cm3": {"900 K": 2.1e+16}, "fermi_level_above_the_conduction_band_bottom_eV": {"300 K": [-0.06, 0.0, 0.1, 0.21], "600 K": [-0.22, -0.1, 0.03, 0.18], "900 K": [-0.43, -0.25, -0.07, 0.14]}, "conductivity_mass_in_electron_masses": {"300 K": [0.62, 0.64, 0.8, 1.4], "600 K": [1.0, 1.1, 1.2, 1.6], "900 K": [1.5, 1.5, 1.6, 2.0]}, "seebeck_mass_in_electron_masses": {"300 K": [0.64, 0.67, 1.1, 3.5], "600 K": [1.5, 1.6, 1.9, 2.9], "900 K": [2.2, 2.2, 2.2, 2.5]}, "highest_power_factor_over_relaxation_time_1e10_W_per_m_K2_s": {"300 K": 19, "600 K": 36, "900 K": 43}, "doping_at_that_power_factor_per_cm3": {"300 K": 1e+21, "600 K": 1e+21, "900 K": 1e+21}, "seebeck_coefficient_at_that_power_factor_microvolt_per_K": {"300 K": -100, "600 K": -147, "900 K": -173}, "gap_of_these_bands_eV": 1.58}, "structure": {"cell": {"a": 8.481, "b": 5.378, "c": 7.307, "beta": 93.42}, "sites": [["Ag", "2a", 0, 0, 0], ["Ag", "4i", 0.3262, 0, 0.826], ["Rh", "2c", 0, 0, 0.5], ["P", "4i", 0.3409, 0, 0.3074], ["O", "4i", 0.238, 0, 0.4714], ["O", "4i", 0.2447, 0, 0.1229], ["O", "8j", 0.0481, 0.2673, 0.6936]], "relaxed_in": "r²SCAN", "starting_structure": "a guess, made by putting other elements into another crystal's structure, and relaxing or resizing it with learned potentials"}, "ground_state": {"method": "r²SCAN", "program": "dft", "energy_above_hull_meV_per_atom": 2, "magnetic_order": "none"}, "notes_on_the_results": {"notes": ["The bands have a gap of 1.58 eV, against a gap of 1.58 eV without spin–orbit coupling.", "Within 0.3 eV of their bottom, the conduction bands have minima at Γ (one valley) and at a point near k = (0, 0.43, 0.5) (2 valleys, 0.15 eV higher). Here k is in the reciprocal axes of the conventional cell. Valleys with a barrier of under 15 meV between them count as one.", "The undoped values hang on the gap, and the coefficient above all on the assumption that electrons and holes have the same relaxation time. At 900 K they hold only for a perfect crystal, since a real one's defects can outnumber so few carriers. At 900 K the coefficient can be tens of μV/K off, since the sums count no state over 18 kT from the Fermi level. At 300 and 600 K the gap is too wide for the sums to give them.", "The highest power factor is sought among the dopings of 10¹⁷ to 10²¹ per cm³ that give the coefficient the carriers' own sign, and leave the Fermi level within 0.5 eV of the gap. At 900 K it is still rising at one of those limits."]}, "run_times": {"this_property": ["r²SCAN+SOC single point with band energies, 3 runs (14 atoms, 64 k-points): from 14 s (bands at 18 k-points) to 32 s (bands at 244 k-points) on 16 vCPUs (AMD EPYC), summing to 65 s.", "BoltzTraP2, band interpolation and Boltzmann transport (14 atoms, 9 bands, 294 irreducible k-points): 8 s on 4 vCPUs (AMD EPYC).", "BoltzTraP2, band interpolation and search for valleys (14 atoms, 9 bands, 294 irreducible k-points): 3 s on 4 vCPUs (AMD EPYC).", "Together these used 18 vCPU-minutes."]}}